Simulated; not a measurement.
{"property": "hyperfine couplings of a paramagnetic defect, as ESR and ENDOR would see them", "host": "orthorhombic Si₂N₂O", "formula": "Si2N2O", "defect": "Al on a site of Si next to Al on a site of Si", "symbol": "Al_Si–Al_Si", "charge": 0, "spin_S": "1", "method": "Every coupling is calculated by DFT, and not measured, in the plane-wave PAW program VASP 6.6.1 (a patched build), with the tensors as in Szász, Hornos, Marsman and Gali (Phys. Rev. B 88, 075202). Each is under its method's name: the screened hybrid HSE06; DD-PBE0, an unscreened hybrid with a share of 1/ε∞ = 0.311 of exact exchange (with ε∞ from r²SCAN in our DFT code); the meta-GGA r²SCAN; or the GGA PBEsol. With less exact exchange a trapped carrier tends to spread further. The cell has 160 sites, on r²SCAN's lattice from our DFT code, with the Γ point alone, a cutoff of 400 eV and the PAW files Al_GW, N, O and Si_GW. The starting structure and the spin came from an earlier search over sites, shapes and spins, in r²SCAN and HSE06 in our DFT code. HSE06 relaxed it at that spin, aiming at forces under 0.05 eV/Å. Each method was then made self-consistent at that one structure and spin, from HSE06's orbitals. The contact term includes VASP's perturbative term for the core's polarisation at N and O, which VASP finds with a GGA's potential in every method. It leaves out the frozen core's polarisation at Al and Si. No zero-field splitting is given, since this method can't give one for spins on heavier atoms or on separate anions. The calculation is scalar-relativistic, with no spin–orbit coupling, and so has no g shift and no orbital term. It has no vibrations either. Nuclear spins, moments and abundances are from EasySpin's table, after Stone (IAEA INDC(NDS)-0658 and 0650).", "lab_check": "For nuclei other than transition-metal guests' own, the method passed its check against 73 measured couplings of 45 centres: HSE06's median error in a coupling's size was 7%, with 65 within 30%. DD-PBE0's was 7%, r²SCAN's 10% and PBEsol's 19%. HSE06's median error in 16 measured quadrupole couplings' sizes was 8%, and 58 of 71 centres had the point group of their source's model. Signs weren't checked, and many of the measured values were read from abstracts or from others' tables. Another 8 measured centres have no finished calculation.", "known_error": "In tests in HSE06 on a few centres, the largest coupling of the atom with the most spin changed by up to 7% in a cell twice as large (5 centres, in SiC, AlN, Si₃N₄ and HfO₂), by up to 3% with a higher cutoff and finer grids (9 centres), and by under 1% when relaxed further (10). In the first two of those tests, weaker couplings changed by up to 11% and 6%. All of those were at the Γ point. For five more centres in smaller cells of InGaZnO₄, In₂O₃ and ZnO, three of them at a mean-value point, the higher cutoff and finer grids changed none by over 4%. In narrower gaps the spin reaches further, and the errors are larger: for Se⁺ in Si, in PBEsol, 512 sites on a mesh changed the nearest Si's coupling by about 20%, and a weaker one by over a factor of two. Each PAW file was tested on a few small radicals or free ions, against all-electron X2C in PySCF in the same functional, with the coupling's operator by our own code. Each isotope below has VASP's error in a for the worst test with s-like spin, and for the worst with pure p or d spin, whose a comes from polarisation alone, where there was such a test. Those errors are percentages of the all-electron HSE06 value, and a positive one lies on the side away from zero. With p or d spin, much of r²SCAN's and PBEsol's difference from HSE06 in a is this error in the core's treatment, so b and the atoms' spins compare the functionals more fairly. The field gradients weren't tested in that way. Quadrupole couplings of B, Zn, Ga, Ge and In may be somewhat off. Searching 61 defects again, with three times the random moves, found a lower state at 7 of their 183 stable charges (4%).", "definitions": "Couplings are for H = S·A·I, with the state's whole spin S, and include the sign of the isotope's magnetic moment. The isotropic part a is the contact term. The axial part b is half of the dipolar principal value of largest size, so an axial tensor has a + 2b along its axis and a − b across it. At g = 2, 28.0 MHz splits a line by 1 mT. Vzz is the electric field gradient's principal value of largest size, and η is |Vxx − Vyy|/|Vzz|. In the methods other than HSE06, b and Vzz are from the principal values whose axes lie nearest to HSE06's. An atom's spin is the net spin, in electrons, of all the space that is nearer to it than to any other atom, so a vacancy's is shared among its neighbours. The parts by angular momentum are those within its PAW sphere, which misses much of a diffuse orbital and can take in some of a neighbour's. Places are in Å from the defect's middle. They and the axes are in the Cartesian frame of the primitive cell below. A small v is a vacancy.", "notes": ["The quadrupole coupling of Al may be somewhat too small, through its PAW file."], "structure_in_HSE06": {"in_words": "One Al lies on a 4-fold site of Si, with 1 O at 1.70 Å and 3 N at 1.81 to 1.87 Å. One Al lies on a 4-fold site of Si, with 1 O at 1.68 Å and 3 N at 1.79 to 1.89 Å. Those two atoms are 3.27 Å apart.", "atoms_as_element_x_y_z_spin": ["Al 0.74 -1.46 -0.02 0.00", "Al -0.74 1.46 0.02 0.00", "O -2.37 1.80 0.18 0.02", "O 2.33 -0.97 0.28 0.02", "N 0.38 2.62 0.80 0.05", "N 0.27 -3.01 0.78 0.03", "N 0.25 -1.57 -1.78 0.11", "N -0.31 -0.16 0.83 0.84", "N -0.21 1.15 -1.77 0.74"]}, "spin_on_all_atoms_by_element": {"HSE06": {"Al": -0.01, "N": 1.88, "O": 0.12, "Si": 0.0}, "DD-PBE0": {"Al": -0.01, "N": 1.89, "O": 0.11, "Si": 0.0}, "r²SCAN": {"Al": -0.01, "N": 1.86, "O": 0.17, "Si": -0.01}, "PBEsol": {"Al": 0.0, "N": 1.77, "O": 0.22, "Si": 0.01}}, "isotopes": {"²⁷Al": {"I": "5/2", "γ/2π_MHz/T": 11.103, "Q_barn": 0.1466, "natural_abundance_percent": 100.0, "tests_on_radicals": {"with s-like spin": {"all_electron_a_in_HSE06_MHz": 640, "VASP's_error_percent": {"HSE06": -1, "r²SCAN": -5, "PBEsol": 0}}, "with pure p spin": {"all_electron_a_in_HSE06_MHz": -118, "VASP's_error_percent": {"HSE06": 4, "r²SCAN": 11, "PBEsol": -4}}, "VASP's_error_in_b_in_HSE06_percent": 0}}, "¹⁴N": {"I": "1", "γ/2π_MHz/T": 3.078, "Q_barn": 0.02044, "natural_abundance_percent": 99.632, "tests_on_radicals": {"with s-like spin": {"all_electron_a_in_HSE06_MHz": 127, "VASP's_error_percent": {"HSE06": 2, "r²SCAN": 13, "PBEsol": 5}}, "with pure p spin": {"all_electron_a_in_HSE06_MHz": 26.2, "VASP's_error_percent": {"HSE06": 6, "r²SCAN": 67, "PBEsol": 22}}, "VASP's_error_in_b_in_HSE06_percent": 3}}, "²⁹Si": {"I": "1/2", "γ/2π_MHz/T": -8.465, "natural_abundance_percent": 4.6832, "tests_on_radicals": {"with s-like spin": {"all_electron_a_in_HSE06_MHz": -416, "VASP's_error_percent": {"HSE06": 1, "r²SCAN": -5, "PBEsol": 2}}, "with pure p spin": {"all_electron_a_in_HSE06_MHz": -145, "VASP's_error_percent": {"HSE06": 3, "r²SCAN": -15, "PBEsol": 8}}, "VASP's_error_in_b_in_HSE06_percent": -1}}, "¹⁷O": {"I": "5/2", "γ/2π_MHz/T": -5.774, "Q_barn": -0.0256, "natural_abundance_percent": 0.038, "tests_on_radicals": {"with s-like spin": {"all_electron_a_in_HSE06_MHz": -275, "VASP's_error_percent": {"HSE06": 3, "r²SCAN": 15, "PBEsol": 6}}, "with pure p spin": {"all_electron_a_in_HSE06_MHz": -58.8, "VASP's_error_percent": {"HSE06": 5, "r²SCAN": 69, "PBEsol": 19}}, "VASP's_error_in_b_in_HSE06_percent": 2}}}, "about_the_shells": "No symmetry was imposed on the runs. The approximate point group has those of the crystal's operations that keep the nearby atoms within 0.07 Å (0.2 Å in a flexible network, if its bonds match), and the main spins and their couplings within 15%, in HSE06 or on a mesh if one was run. Spins and tensors are averaged over it, since the supercell and its k-point often have less symmetry than the defect. Where they split like nuclei by more than that, the group found is too low. A shell is the nuclei of one element that lie about as far from the defect's middle and whose principal values match within about 5% of the largest, by symmetry or by chance. Its values are their mean, and its place, neighbours and axis are those of one of them. Only the defect's own atoms, those with the most spin and the most strongly coupled are given, and none that lies nearly as close to the defect's image in the next cell. The values are for one frozen structure, whose spin can be gathered on fewer atoms than ESR finds. A real centre that hops or tunnels between like distortions shows their average, and one on another of the host's sites may differ.", "approximate_point_group": "C1", "shells": [{"nucleus": "²⁷Al", "count": 1, "role": "the defect's own", "place_Å": "-0.74 1.46 0.02", "from_the_nearest_atom_with_the_most_spin_Å": 1.86, "neighbours": "1 O at 1.68 Å and 3 N at 1.79 to 1.89 Å", "spin_on_each_atom": {"HSE06": -0.003, "DD-PBE0": -0.002, "r²SCAN": -0.007, "PBEsol": -0.001}, "spin_in_its_sphere_in_HSE06": {"s": -0.006, "p": -0.011, "d": 0.004}, "isotropic_a_MHz": {"HSE06": -24.4, "DD-PBE0": -25.7, "r²SCAN": -23.5, "PBEsol": -17.1}, "axial_b_MHz": {"HSE06": -0.42, "DD-PBE0": -0.41, "r²SCAN": -0.34, "PBEsol": -0.28}, "principal_values_in_HSE06_MHz": [-25.3, -24.3, -23.7], "axis_of_b_in_HSE06": "0.87 0.48 0.12", "quadrupole_coupling_eQVzz/h_MHz": {"HSE06": -9.48, "DD-PBE0": -9.74, "r²SCAN": -8.54, "PBEsol": -7.9}, "η_in_HSE06": 0.74}, {"nucleus": "²⁷Al", "count": 1, "role": "the defect's own", "place_Å": "0.74 -1.46 -0.02", "from_the_nearest_atom_with_the_most_spin_Å": 1.87, "neighbours": "1 O at 1.70 Å and 3 N at 1.81 to 1.87 Å", "spin_on_each_atom": {"HSE06": -0.003, "DD-PBE0": -0.003, "r²SCAN": -0.005, "PBEsol": -0.001}, "spin_in_its_sphere_in_HSE06": {"s": -0.003, "p": -0.006, "d": 0.001}, "isotropic_a_MHz": {"HSE06": -11.5, "DD-PBE0": -11.7, "r²SCAN": -12.4, "PBEsol": -9.34}, "axial_b_MHz": {"HSE06": -0.26, "DD-PBE0": -0.24, "r²SCAN": -0.24, "PBEsol": -0.2}, "principal_values_in_HSE06_MHz": [-12.0, -11.4, -11.0], "axis_of_b_in_HSE06": "0.89 0.46 0.00", "quadrupole_coupling_eQVzz/h_MHz": {"HSE06": 6.54, "DD-PBE0": 6.79, "r²SCAN": 5.76, "PBEsol": 5.07}, "η_in_HSE06": 0.6}, {"nucleus": "¹⁴N", "count": 1, "role": "the one with the most spin in HSE06", "place_Å": "-0.31 -0.16 0.83", "neighbours": "1 Si at 1.73 Å and 2 Al at 1.86 to 1.87 Å", "spin_on_each_atom": {"HSE06": 0.836, "DD-PBE0": 0.86, "r²SCAN": 0.78, "PBEsol": 0.646}, "spin_in_its_sphere_in_HSE06": {"s": 0.019, "p": 0.525}, "isotropic_a_MHz": {"HSE06": 11.8, "DD-PBE0": 12.5, "r²SCAN": 22.2, "PBEsol": 7.04}, "core's_part_of_a_in_HSE06_MHz": -18.9, "axial_b_MHz": {"HSE06": 19.0, "DD-PBE0": 19.4, "r²SCAN": 18.0, "PBEsol": 14.4}, "principal_values_in_HSE06_MHz": [49.7, -7.52, -6.87], "axis_of_b_in_HSE06": "0.84 0.48 0.24", "quadrupole_coupling_eQVzz/h_MHz": {"HSE06": 5.47, "DD-PBE0": 5.63, "r²SCAN": 5.09, "PBEsol": 3.93}, "η_in_HSE06": 0.3}, {"nucleus": "¹⁴N", "count": 1, "place_Å": "-0.21 1.15 -1.77", "from_the_nearest_atom_with_the_most_spin_Å": 2.91, "neighbours": "2 Si at 1.76 to 1.77 Å and 1 Al at 1.89 Å", "spin_on_each_atom": {"HSE06": 0.736, "DD-PBE0": 0.788, "r²SCAN": 0.613, "PBEsol": 0.462}, "spin_in_its_sphere_in_HSE06": {"s": 0.017, "p": 0.474}, "isotropic_a_MHz": {"HSE06": 11.3, "DD-PBE0": 12.4, "r²SCAN": 17.8, "PBEsol": 4.96}, "core's_part_of_a_in_HSE06_MHz": -17.2, "axial_b_MHz": {"HSE06": 17.5, "DD-PBE0": 18.6, "r²SCAN": 14.9, "PBEsol": 10.7}, "principal_values_in_HSE06_MHz": [46.2, -6.24, -6.03], "axis_of_b_in_HSE06": "0.84 -0.45 0.30", "quadrupole_coupling_eQVzz/h_MHz": {"HSE06": 4.39, "DD-PBE0": 4.8, "r²SCAN": 3.42, "PBEsol": 2.05}, "η_in_HSE06": 0.35}, {"nucleus": "²⁹Si", "count": 1, "place_Å": "-0.65 -0.33 2.52", "from_the_nearest_atom_with_the_most_spin_Å": 1.73, "neighbours": "1 O at 1.61 Å and 3 N at 1.71 to 1.73 Å", "spin_on_each_atom": {"HSE06": 0.003, "DD-PBE0": 0.004, "r²SCAN": 0.0, "PBEsol": 0.004}, "spin_in_its_sphere_in_HSE06": {"s": -0.003, "p": -0.008, "d": 0.006}, "isotropic_a_MHz": {"HSE06": 14.4, "DD-PBE0": 15.0, "r²SCAN": 14.2, "PBEsol": 10.4}, "axial_b_MHz": {"HSE06": -0.3, "DD-PBE0": -0.29, "r²SCAN": -0.21, "PBEsol": -0.29}, "principal_values_in_HSE06_MHz": [14.7, 14.6, 13.8], "axis_of_b_in_HSE06": "-0.46 -0.24 0.86"}, {"nucleus": "²⁹Si", "count": 1, "place_Å": "-0.67 -0.39 -2.53", "from_the_nearest_atom_with_the_most_spin_Å": 3.38, "neighbours": "1 O at 1.61 Å and 3 N at 1.67 to 1.77 Å", "spin_on_each_atom": {"HSE06": -0.009, "DD-PBE0": -0.008, "r²SCAN": -0.01, "PBEsol": -0.004}, "spin_in_its_sphere_in_HSE06": {"s": -0.003, "p": -0.01}, "isotropic_a_MHz": {"HSE06": 13.8, "DD-PBE0": 14.3, "r²SCAN": 12.9, "PBEsol": 9.62}, "axial_b_MHz": {"HSE06": 0.31, "DD-PBE0": 0.31, "r²SCAN": 0.26, "PBEsol": 0.14}, "principal_values_in_HSE06_MHz": [14.4, 13.8, 13.1]}, {"nucleus": "²⁹Si", "count": 1, "place_Å": "0.71 2.46 -2.49", "from_the_nearest_atom_with_the_most_spin_Å": 4.35, "neighbours": "1 O at 1.61 Å and 3 N at 1.70 to 1.76 Å", "spin_on_each_atom": {"HSE06": -0.004, "DD-PBE0": -0.004, "r²SCAN": -0.007, "PBEsol": -0.002}, "spin_in_its_sphere_in_HSE06": {"s": -0.003, "p": -0.008, "d": 0.001}, "isotropic_a_MHz": {"HSE06": 12.4, "DD-PBE0": 13.2, "r²SCAN": 11.5, "PBEsol": 8.37}, "axial_b_MHz": {"HSE06": -0.13, "DD-PBE0": -0.11, "r²SCAN": -0.16, "PBEsol": -0.13}, "principal_values_in_HSE06_MHz": [12.6, 12.5, 12.2], "axis_of_b_in_HSE06": "-0.16 -0.29 0.94"}, {"nucleus": "¹⁷O", "count": 1, "place_Å": "2.24 2.08 -2.19", "from_the_nearest_atom_with_the_most_spin_Å": 4.54, "neighbours": "2 Si at 1.61 to 1.64 Å", "spin_on_each_atom": {"HSE06": 0.023, "DD-PBE0": 0.021, "r²SCAN": 0.025, "PBEsol": 0.027}, "spin_in_its_sphere_in_HSE06": {"s": 0.001, "p": 0.021}, "isotropic_a_MHz": {"HSE06": -4.98, "DD-PBE0": -5.57, "r²SCAN": -4.76, "PBEsol": -3.1}, "core's_part_of_a_in_HSE06_MHz": 1.66, "axial_b_MHz": {"HSE06": -2.25, "DD-PBE0": -2.15, "r²SCAN": -2.44, "PBEsol": -2.36}, "principal_values_in_HSE06_MHz": [-9.48, -2.75, -2.72], "axis_of_b_in_HSE06": "0.53 0.75 -0.40", "quadrupole_coupling_eQVzz/h_MHz": {"HSE06": -5.17, "DD-PBE0": -5.25, "r²SCAN": -4.8, "PBEsol": -4.66}, "η_in_HSE06": 0.22}], "agreement_between_methods": {"about": "Each is against HSE06. The overlap is 1 − Σ|s − s′|/Σ(|s| + |s′|) over all atoms, and is 1 where their spins are the same. The counts and the mean are over the shells above that have a principal value of 5 MHz or more in HSE06, and the mean is of the changes' sizes, in the principal value whose axis lies nearest to that of HSE06's largest.", "DD-PBE0": {"overlap_of_the_atoms'_spins": 0.96, "shells_with_the_same_sign_of_a": "8 of 8", "same_strongest_shell": true, "mean_change_in_the_largest_principal_value_percent": 4}, "r²SCAN": {"overlap_of_the_atoms'_spins": 0.9, "shells_with_the_same_sign_of_a": "8 of 8", "same_strongest_shell": true, "mean_change_in_the_largest_principal_value_percent": 6}, "PBEsol": {"overlap_of_the_atoms'_spins": 0.77, "shells_with_the_same_sign_of_a": "8 of 8", "same_strongest_shell": true, "mean_change_in_the_largest_principal_value_percent": 29}}, "host_crystal": {"space_group": "Cmc2_1", "primitive_cell_Å": ["0.0000 0.0000 4.8559", "4.4423 2.7505 0.0000", "-4.4423 2.7505 0.0000"], "supercell_matrix": [[-2, 2, 1], [-2, -2, -1], [0, -2, 1]], "nearest_image_Å": 13.5}, "run_times": ["a rough start in PBEsol or PBEsol+U, an HSE06 relaxation, and the couplings in HSE06 and then in the three other methods, in VASP (160 atoms): 4,067 s on 16 vCPUs (Intel Xeon)."]}